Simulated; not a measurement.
{"formula": "YbReN3", "space_group": "C2/c", "property": "spin–orbit splittings at the band edges", "method": {"name": "r²SCAN with spin–orbit coupling", "program": "dft", "known_error": "In our tests on 11 semiconductors with no atom heavier than tellurium, r²SCAN's split-off energies were typically 5% under the measured ones (in Carrier and Wei, arXiv:cond-mat/0403409), while its gaps are usually too narrow, and its spin splittings have had only one test against measurement (Sakano et al., arXiv:1205.3005)."}, "notes": ["The bands, and so the gap, were made self-consistent with spin–orbit coupling, with no atom moved.", "The remaining notes are on the crystal's structure and ground state.", "r²SCAN binds trivalent Yb too weakly, by about 0.6 eV for each Yb atom beyond its usual error, and divalent YbCl₂ by 0.4, in our tests against measurement.", "r²SCAN puts ytterbium's filled 4f states too high, so the real gap may be much wider than r²SCAN's.", "With spin–orbit coupling a gap in r²SCAN is usually too narrow, so it needn't be nearer the real one than the gap without."], "caution": "The crystal's structure or ground state is in some doubt; see the notes after the results.", "values": {"r²SCAN_gap_without_the_coupling_eV": 0.11, "r²SCAN_gap_with_the_coupling_eV": 0.0}, "structure": {"cell": {"a": 10.845, "b": 9.504, "c": 6.186, "beta": 111.44}, "sites": [["Yb", "4e", 0, 0.0875, 0.25], ["Yb", "4e", 0, 0.7006, 0.25], ["Re", "8f", 0.2089, 0.4095, 0.2322], ["N", "8f", 0.1148, 0.1112, 0.6574], ["N", "8f", 0.1308, 0.2455, 0.1597], ["N", "8f", 0.1468, 0.5006, 0.9448]], "relaxed_in": "r²SCAN", "starting_structure": "a guess, made by putting other elements into another crystal's structure, and relaxing or resizing it with learned potentials"}, "ground_state": {"method": "r²SCAN", "program": "dft", "energy_above_hull_meV_per_atom": 0, "magnetic_order": "none"}, "notes_on_the_results": {"notes": ["With the coupling any gap is under 0.05 eV in this functional, so there are no band edges to tell of.", "The remaining notes are on the crystal's structure and ground state.", "Learned potentials relaxed some other structures of this formula and put them higher, and DFT didn't calculate them, so one may still be lower.", "Spin–orbit coupling takes the ground state's density of states at the Fermi level from 0.00 to 1.02 per eV per atom."]}, "run_times": {"this_property": ["r²SCAN+SOC single point with band energies (20 atoms, 48 k-points, with a search for the band edges over many further k-points): 43 s on 16 vCPUs (Intel Xeon)."]}}